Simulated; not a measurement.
{"formula": "Nb2VW8", "space_group": "C2/m", "property": "Bader charges", "method": {"name": "r²SCAN, with Bader's analysis of the density", "program": "our DFT code", "known_error": "In our tests on over 100 crystals, our DFT code's and VASP's mean charges of an element differed by 0.01 e in the median, and by about 0.3 e at most, in perchlorates, where our DFT code's match a calculation with all the electrons."}, "notes": ["Sites are numbered by element in the order of the structure's list, and are given only where an element's atoms differ by 0.05 e or more.", "A Bader charge is not an oxidation state: in a salt it's usually smaller, and in an alloy it also counts how the atoms share the space.", "Our own script averages the atoms' charges, and gives any maximum of the density on a bond between two like atoms of a non-metal or metalloid to those atoms.", "Electrons between the atoms, as in an electride, count as an atom's unless the density has a maximum there.", "The values leave out spin–orbit coupling."], "values": {"mean_charges_e": {"Nb": 0.63, "V": 0.84, "W": -0.26}, "charges_of_unlike_sites_e": {"W1": -0.25, "W2": -0.24, "W3": -0.35, "W4": -0.2}, "mean_basin_volumes_Å3": {"Nb": 14.2, "V": 10.3, "W": 17.1}}, "structure": {"cell": {"a": 16.176, "b": 3.17, "c": 7.102, "beta": 105.3}, "sites": [["Nb", "4i", 0.2729, 0, 0.3609], ["V", "2a", 0, 0, 0], ["W", "4i", 0.0886, 0, 0.4504], ["W", "4i", 0.18, 0, 0.9103], ["W", "4i", 0.3675, 0, 0.8245], ["W", "4i", 0.4557, 0, 0.2715]], "relaxed_in": "r²SCAN", "starting_structure": "a calculated one from the Alexandria database"}, "ground_state": {"method": "r²SCAN", "program": "our DFT code", "energy_above_hull_meV_per_atom": 17, "magnetic_order": "none"}, "run_times": {"this_property": ["Our DFT code, r²SCAN single point with Bader charges (11 atoms, 560 k-points): 28 s on 16 vCPUs (AMD EPYC)."]}}